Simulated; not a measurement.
{"series": "recombinative desorption, as the cover of the other sites changes (reaction: Br* + H* → HBr(g); crystal: Si; face: (001)-2×1 with rebonded SB steps; at two neighbouring rebonded atoms at a step's foot (Si–Br and Ge–H))", "what_changes": "the cover of the other sites", "about": "These values are gathered from the members' own records, and the series may have further members that aren't given here. A pair of members is compared in the methods that have both. The methods disagree on it if two put it in opposite orders, each by more than any stated margin, and it's otherwise too close to tell if one is within that margin. Signs are counted likewise. A percentage is null where the mean size is within the margin. Agreement between methods doesn't show that they're right.", "quantities": [{"quantity": "the largest rise on the whole way from the reactants to the products, any desorption included, in eV", "methods_and_checks": [{"for": ["Cl"], "about": "Plane-wave PAW DFT on slabs in the DFT code, with no zero-point terms. A learned potential proposed the structures, r²SCAN+rVV10 converged them, and any other method is a single point on those. This sort of step missed our check against measurements. Against 6 measured barriers to the desorption of H₂ from Si, Ge and diamond, and of HCl and HBr from Ge, with zero-point terms added and the lowest of our mechanisms for each, r²SCAN+rVV10 was off by 0.33 eV on average (15% of their mean size), and too high in 4. On the same structures the error was 0.34 eV (15%) in HSE06-D3(BJ), 0.43 eV (19%) in rev-vdW-DF2, 0.49 eV (21%) in RPBE. Of 8 differences over 0.3 eV between those cases, r²SCAN+rVV10 had the right sign in 8, and was off by 0.63 eV (39%) on average. Most of the references rest on desorption peaks with an assumed prefactor, and are uncertain by about 15%. The largest misses, on diamond, are each for one mechanism. RPBE has no dispersion term, so can put a state that dispersion binds, as it does a large adsorbed molecule, far too high. The methods' agreement is therefore also counted without it. A value “on a cluster” is a hybrid's on the slab, corrected to the named method on a cluster that is cut from it, and so isn't independent of that hybrid's."}, {"for": ["H", "none"], "about": "Plane-wave PAW DFT on slabs in the DFT code, with no zero-point terms. A learned potential proposed the structures, r²SCAN+rVV10 converged them, and any other method is a single point on those. This sort of step missed our check against measurements. Against 6 measured barriers to the desorption of H₂ from Si, Ge and diamond, and of HCl and HBr from Ge, with zero-point terms added and the lowest of our mechanisms for each, r²SCAN+rVV10 was off by 0.33 eV on average (15% of their mean size), and too high in 4. On the same structures the error was 0.34 eV (15%) in HSE06-D3(BJ), 0.43 eV (19%) in rev-vdW-DF2, 0.49 eV (21%) in RPBE. Of 8 differences over 0.3 eV between those cases, r²SCAN+rVV10 had the right sign in 8, and was off by 0.63 eV (39%) on average. Most of the references rest on desorption peaks with an assumed prefactor, and are uncertain by about 15%. The largest misses, on diamond, are each for one mechanism. RPBE has no dispersion term, so can put a state that dispersion binds, as it does a large adsorbed molecule, far too high. The methods' agreement is therefore also counted without it."}], "members": [{"member": "Cl", "note": "Its own record lists a doubt.", "r²SCAN+rVV10": 2.89, "HSE06-D3(BJ)": 2.94, "rev-vdW-DF2": 2.75, "RPBE": 2.34}, {"member": "H", "note": "No saddle was found. Its own record lists a doubt.", "r²SCAN+rVV10": 2.92, "HSE06-D3(BJ)": 2.98, "rev-vdW-DF2": 2.79, "RPBE": 2.44}, {"member": "none", "note": "No saddle was found. Its own record lists a doubt.", "r²SCAN+rVV10": 2.68, "HSE06-D3(BJ)": 2.68, "rev-vdW-DF2": 2.33, "RPBE": 1.98}], "agreement": {"margin": 0.03, "all methods but RPBE": {"on_each_member's_sign": {"agree": 3, "disagree": 0}, "on_each_pair's_order": {"agree": 2, "disagree": 0, "too_close_to_tell": 1}}, "all methods": {"on_each_member's_sign": {"agree": 3, "disagree": 0}, "on_each_pair's_order": {"agree": 2, "disagree": 0, "too_close_to_tell": 1}}, "HSE06-D3(BJ) against r²SCAN+rVV10": {"on_each_member's_sign": {"agree": 3, "disagree": 0}, "on_each_pair's_order": {"agree": 2, "disagree": 0, "too_close_to_tell": 1}, "mean_difference": 0.0367, "mean_absolute_difference_as_percent_of_the_mean_size": 1.3, "mean_absolute_difference_in_changes_between_members_as_percent_of_their_mean_size": 25.0}, "rev-vdW-DF2 against r²SCAN+rVV10": {"on_each_member's_sign": {"agree": 3, "disagree": 0}, "on_each_pair's_order": {"agree": 2, "disagree": 0, "too_close_to_tell": 1}, "mean_difference": -0.207, "mean_absolute_difference_as_percent_of_the_mean_size": 7.3, "mean_absolute_difference_in_changes_between_members_as_percent_of_their_mean_size": 91.7}, "RPBE against r²SCAN+rVV10": {"on_each_member's_sign": {"agree": 3, "disagree": 0}, "on_each_pair's_order": {"agree": 2, "disagree": 0, "too_close_to_tell": 1}, "mean_difference": -0.577, "mean_absolute_difference_as_percent_of_the_mean_size": 20.4, "mean_absolute_difference_in_changes_between_members_as_percent_of_their_mean_size": 91.7}}}, {"quantity": "the reaction energy, in eV", "methods_and_checks": [{"for": ["Cl"], "about": "Plane-wave PAW DFT on slabs in the DFT code, with no zero-point terms. A learned potential proposed the structures, r²SCAN+rVV10 converged them, and any other method is a single point on those. This sort of step missed our check against measurements. Against 6 measured barriers to the desorption of H₂ from Si, Ge and diamond, and of HCl and HBr from Ge, with zero-point terms added and the lowest of our mechanisms for each, r²SCAN+rVV10 was off by 0.33 eV on average (15% of their mean size), and too high in 4. On the same structures the error was 0.34 eV (15%) in HSE06-D3(BJ), 0.43 eV (19%) in rev-vdW-DF2, 0.49 eV (21%) in RPBE. Of 8 differences over 0.3 eV between those cases, r²SCAN+rVV10 had the right sign in 8, and was off by 0.63 eV (39%) on average. Most of the references rest on desorption peaks with an assumed prefactor, and are uncertain by about 15%. The largest misses, on diamond, are each for one mechanism. RPBE has no dispersion term, so can put a state that dispersion binds, as it does a large adsorbed molecule, far too high. The methods' agreement is therefore also counted without it. A value “on a cluster” is a hybrid's on the slab, corrected to the named method on a cluster that is cut from it, and so isn't independent of that hybrid's."}, {"for": ["H", "none"], "about": "Plane-wave PAW DFT on slabs in the DFT code, with no zero-point terms. A learned potential proposed the structures, r²SCAN+rVV10 converged them, and any other method is a single point on those. This sort of step missed our check against measurements. Against 6 measured barriers to the desorption of H₂ from Si, Ge and diamond, and of HCl and HBr from Ge, with zero-point terms added and the lowest of our mechanisms for each, r²SCAN+rVV10 was off by 0.33 eV on average (15% of their mean size), and too high in 4. On the same structures the error was 0.34 eV (15%) in HSE06-D3(BJ), 0.43 eV (19%) in rev-vdW-DF2, 0.49 eV (21%) in RPBE. Of 8 differences over 0.3 eV between those cases, r²SCAN+rVV10 had the right sign in 8, and was off by 0.63 eV (39%) on average. Most of the references rest on desorption peaks with an assumed prefactor, and are uncertain by about 15%. The largest misses, on diamond, are each for one mechanism. RPBE has no dispersion term, so can put a state that dispersion binds, as it does a large adsorbed molecule, far too high. The methods' agreement is therefore also counted without it."}], "members": [{"member": "Cl", "note": "Its own record lists a doubt.", "r²SCAN+rVV10": 2.89, "HSE06-D3(BJ)": 2.94, "rev-vdW-DF2": 2.75, "RPBE": 2.34}, {"member": "H", "note": "Its own record lists a doubt.", "r²SCAN+rVV10": 2.92, "HSE06-D3(BJ)": 2.98, "rev-vdW-DF2": 2.79, "RPBE": 2.44}, {"member": "none", "note": "Its own record lists a doubt.", "r²SCAN+rVV10": 2.68, "HSE06-D3(BJ)": 2.68, "rev-vdW-DF2": 2.33, "RPBE": 1.98}], "agreement": {"margin": 0.03, "all methods but RPBE": {"on_each_member's_sign": {"agree": 3, "disagree": 0}, "on_each_pair's_order": {"agree": 2, "disagree": 0, "too_close_to_tell": 1}}, "all methods": {"on_each_member's_sign": {"agree": 3, "disagree": 0}, "on_each_pair's_order": {"agree": 2, "disagree": 0, "too_close_to_tell": 1}}, "HSE06-D3(BJ) against r²SCAN+rVV10": {"on_each_member's_sign": {"agree": 3, "disagree": 0}, "on_each_pair's_order": {"agree": 2, "disagree": 0, "too_close_to_tell": 1}, "mean_difference": 0.0367, "mean_absolute_difference_as_percent_of_the_mean_size": 1.3, "mean_absolute_difference_in_changes_between_members_as_percent_of_their_mean_size": 25.0}, "rev-vdW-DF2 against r²SCAN+rVV10": {"on_each_member's_sign": {"agree": 3, "disagree": 0}, "on_each_pair's_order": {"agree": 2, "disagree": 0, "too_close_to_tell": 1}, "mean_difference": -0.207, "mean_absolute_difference_as_percent_of_the_mean_size": 7.3, "mean_absolute_difference_in_changes_between_members_as_percent_of_their_mean_size": 91.7}, "RPBE against r²SCAN+rVV10": {"on_each_member's_sign": {"agree": 3, "disagree": 0}, "on_each_pair's_order": {"agree": 2, "disagree": 0, "too_close_to_tell": 1}, "mean_difference": -0.577, "mean_absolute_difference_as_percent_of_the_mean_size": 20.4, "mean_absolute_difference_in_changes_between_members_as_percent_of_their_mean_size": 91.7}}}]}